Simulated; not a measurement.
{"formula": "Ca4O3F2", "space_group": "C2/m", "property": "band gap under pressure", "method": {"name": "r²SCAN, from cells of slightly less and more volume with the shape and atoms relaxed, at 0 K", "program": "dft", "known_error": "In our tests of r²SCAN on nine mostly stiff crystals without moments, the gap's dE/d ln V was on average 1.0 eV from the measured one and its dE/dP 7 meV per GPa, though a soft crystal's error per GPa can be many times that."}, "notes": ["The remaining notes are on the crystal's structure and ground state.", "The gap in r²SCAN is typically 20 to 30% too narrow, by our tests."], "values": {"gap_slope_with_pressure_meV_per_GPa": 58.1, "gap_slope_with_log_volume_eV": -4.88, "least_direct_gap_slope_with_log_volume_eV": -4.88, "hydrostatic_bulk_modulus_GPa": 84.0}, "structure": {"cell": {"a": 11.384, "b": 3.371, "c": 8.601, "beta": 123.66}, "sites": [["Ca", "4i", 0.23, 0, 0.2945], ["Ca", "4i", 0.4077, 0, 0.108], ["O", "2a", 0, 0, 0], ["O", "4i", 0.1988, 0, 0.8134], ["F", "4i", 0.3668, 0, 0.6199]], "relaxed_in": "r²SCAN", "starting_structure": "a calculated one from the Alexandria database"}, "ground_state": {"method": "r²SCAN", "program": "dft", "energy_above_hull_meV_per_atom": 75, "band_gap_eV": 4.68, "magnetic_order": "none"}, "notes_on_the_results": {"notes": ["With 2% less and more volume (steps of 0.02 in ln V), and the shape and atoms relaxed, the pressure changes by +1.76 and −1.60 GPa, which is a bulk modulus of 84.0 GPa. Each 1% of volume changes a by 0.35%, b by 0.29% and c by 0.27%, and the angles too.", "The r²SCAN gap changes by +99 meV when squeezed and by −96 meV when stretched, so dE/d ln V is −4.88 eV and dE/dP is 58.1 meV per GPa.", "The gap stays direct, so the least direct gap has nearly the same slope."]}, "run_times": {"this_property": ["r²SCAN relaxation in a fixed cell, 7 runs (9 atoms, 300 k-points): from 7 s (2 steps) to 13 s (4 steps) on 16 vCPUs (AMD EPYC), summing to 77 s.", "r²SCAN single point with band energies, 3 runs (9 atoms, 81 k-points, bands at 63 k-points): 15 to 16 s each on 4 vCPUs (AMD EPYC), summing to 47 s.", "Together these used 24 vCPU-minutes."]}}